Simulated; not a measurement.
{"material": "amorphous SiO₂/largely crystalline HfO₂ with an oxide layer of 75% Nb and 25% Ge", "family": "dipole layers between amorphous silica and largely crystalline hafnia", "design": {"dopant": "Ge", "codopant": "Nb", "share": 75}, "added_cations_1e14_per_cm2": {"Ge": 1.81, "Nb": 5.44}, "method": "Learned potentials made this structure. NEP89 quenched the two films, and PET-MAD relaxed them, and then, with every mass set to 25 u, melted the middle of the stack at 5000 K, held it at 3200 K for 4.5 ps, cooled it to 1400 K in 9 ps and then to 100 K, and relaxed it. r²SCAN at 500 eV (PAW, Γ point, dipole correction) then relaxed it for up to 12 steps, towards 0.12 eV/Å. Atoms tagged 0 stayed where the potentials put them, and those tagged 2 moved as one body. The undoped stacks' and crystalline oxides' values were calculated beforehand in the DFT code, with the same PAW files. A threshold shift is the vacuum step of a blank, which is the same stack with a layer of HfO₂, less this stack's.", "check_against_measurements": "This method missed its check: for six elements, differences between mean shifts were 0.32 V off, where 0.25 was allowed and predicting no change gives 0.44. That supports a large change's direction, and not its size. The other quantities are unchecked. No measured shift was compared for Ge. No measured shift was compared for Nb.", "limits": "There is no silicon channel, gate metal or fixed charge, and the layer was put at the interface by hand. The potentials have no explicit long-range electrostatics. PET-MAD's energies favour large dipoles more than r²SCAN's do, so it probably exaggerates differences between layers. The slab's free faces can set its gap. The melt's height is fixed by an assumed volume for each oxide, which the added thickness mostly repeats.", "note": "This is one small glass. Its step scatters from glass to glass by 0.6 to 1.2 V, depending on the layer, so only the mean of many is a prediction. A state's shares are as the DFT code divides it among the atoms, and another division would give other shares.", "zero_of_the_shifts": "The blank only adds HfO₂ to HfO₂, which should shift nothing, yet its vacuum step lies 0.26 ± 0.05 V from that of the stack with no layer, for an unknown cause. So the zero of these shifts is unsure by about that much, and those from the blank were mostly more negative than the measured ones. This layer's mean shift is negative from the blank and positive from the stack with no layer, so the calculation doesn't show which way it moves a threshold.", "threshold_shift_of_all_cells_V": {"mean": -0.16, "standard_error": 0.061, "cells": 126, "mean_from_the_stack_with_no_layer": 0.1}, "r2SCAN": {"vacuum_step_hafnia_less_silica_eV": -0.854, "slab_gap_eV": 3.284, "highest_filled_state_shares": {"O": 0.94, "Si": 0.0, "Hf": 0.04, "Nb": 0.03, "Ge": 0.0}, "lowest_empty_state_shares": {"O": 0.34, "Si": 0.01, "Hf": 0.01, "Nb": 0.64, "Ge": 0.0}, "threshold_shift_V": -0.112, "largest_force_left_eV_per_angstrom": 0.115, "dopants": {"Ge": {"effective_coordination_number": 3.98, "oxygen_bond_angstrom": 1.747, "share_of_its_oxygens_on_Si": 0.38, "share_of_its_oxygens_on_Hf": 0.38}, "Nb": {"effective_coordination_number": 5.25, "oxygen_bond_angstrom": 1.95, "share_of_its_oxygens_on_Si": 0.33, "share_of_its_oxygens_on_Hf": 0.38}}, "Si_O_Si_bridges": 42, "oxygens_on_one_Si": 12, "O_O_bonds": 0}, "HSE06_on_that_structure": {"vacuum_step_hafnia_less_silica_eV": -0.945, "slab_gap_eV": 4.367}, "structure_from_the_learned_potentials": {"cell_angstrom": [10.5, 10.5, 29.0], "elements": "O Si Si Si O O O Si O O O O O O O Si O O Si Si O O Si O O Si O O Si O Si O Si O Si O O O Si O O O O O Si Si O O O Si O O O O Si O O Si O O O O O Si O Si O Si Si Si O O O O Hf O O O Hf Hf O Hf O Hf Hf O O Hf O O O O Hf O O O O Hf Hf O O O Hf O O Hf O O O O Hf O Hf Hf O O Hf Hf Hf O O O O O O O O O Hf O O Hf Hf Hf Hf O O O O Hf O O O O O Nb O Nb Nb Ge O O O Nb O O O O O Nb O O Nb O O O O O O Ge O", "tags": "000101011001010100111011011100010111100000010000100101010111101011000101121212111112222212121112122222221121222112121211212212111121221211222111111111111111111111111111111", "positions_angstrom": [[7.743, 0.365, 5.357], [9.655, 6.299, 7.976], [7.18, 1.645, 6.232], [9.065, 6.911, 11.122], [1.966, 5.513, 5.559], [2.417, 3.293, 9.462], [10.245, 7.582, 7.191], [3.078, 9.67, 9.958], [2.51, 0.622, 10.419], [6.762, 8.245, 5.163], [7.498, 1.3, 7.81], [9.483, 0.396, 11.959], [8.402, 5.485, 7.325], [5.576, 1.695, 11.287], [0.429, 5.288, 7.897], [10.464, 1.656, 12.351], [3.124, 0.401, 6.583], [3.268, 7.054, 7.321], [1.747, 8.231, 15.032], [3.76, 6.873, 10.92], [7.689, 6.138, 11.494], [9.973, 4.476, 5.606], [6.368, 5.978, 12.44], [7.162, 10.299, 9.928], [5.882, 6.712, 7.15], [1.339, 6.215, 12.6], [8.816, 8.432, 11.687], [8.328, 9.927, 14.076], [1.796, 0.036, 7.453], [5.55, 1.588, 6.033], [4.544, 6.226, 7.908], [2.909, 8.259, 10.731], [3.195, 3.532, 8.0], [9.285, 6.77, 9.502], [2.652, 4.16, 14.222], [1.174, 1.216, 13.393], [1.393, 4.85, 13.486], [1.057, 1.199, 8.348], [6.973, 10.341, 8.359], [4.412, 6.795, 5.023], [4.245, 4.676, 7.526], [9.366, 8.758, 5.171], [4.045, 2.17, 8.109], [5.066, 6.804, 11.881], [7.913, 9.271, 5.752], [8.308, 4.665, 5.928], [7.144, 5.593, 5.124], [2.264, 9.379, 8.499], [10.084, 1.896, 15.561], [2.872, 6.86, 5.744], [5.365, 10.351, 8.001], [4.429, 6.39, 9.504], [7.734, 9.245, 7.4], [4.669, 9.863, 10.418], [6.051, 6.814, 5.538], [0.544, 2.176, 10.917], [7.751, 3.126, 5.902], [8.418, 9.795, 12.442], [2.128, 3.112, 15.323], [6.601, 6.478, 13.935], [1.607, 7.484, 13.586], [1.903, 3.441, 6.988], [10.409, 6.355, 11.849], [0.908, 4.65, 6.465], [2.575, 5.971, 11.551], [5.951, 0.123, 10.984], [0.64, 10.018, 6.482], [0.274, 8.526, 5.991], [4.538, 0.976, 7.151], [1.634, 1.864, 9.767], [1.712, 7.989, 5.353], [8.71, 4.842, 14.68], [8.285, 5.843, 17.353], [2.138, 5.722, 22.156], [9.942, 2.349, 19.833], [10.111, 2.227, 21.949], [3.342, 0.364, 20.036], [2.139, 9.223, 22.158], [4.642, 2.209, 19.853], [4.731, 5.656, 19.894], [5.916, 2.339, 18.27], [10.156, 5.758, 19.843], [8.822, 7.249, 19.851], [3.605, 9.222, 23.556], [6.269, 0.479, 22.454], [7.384, 2.23, 22.157], [4.856, 5.728, 21.972], [6.269, 7.476, 22.454], [0.761, 2.331, 18.344], [4.9, 0.476, 23.928], [3.52, 7.35, 19.696], [7.715, 3.979, 23.973], [9.943, 9.099, 19.796], [6.019, 3.899, 20.308], [0.779, 3.966, 20.351], [7.382, 9.228, 22.159], [3.23, 8.902, 15.202], [3.604, 2.221, 23.556], [8.861, 2.227, 23.537], [10.154, 7.477, 23.903], [7.713, 0.48, 23.972], [10.11, 5.726, 21.949], [3.603, 5.722, 23.554], [4.856, 9.227, 21.973], [0.829, 7.496, 20.275], [2.023, 0.547, 18.383], [2.456, 7.471, 23.972], [6.014, 7.562, 20.34], [2.457, 3.972, 23.972], [4.9, 7.473, 23.929], [1.025, 0.472, 22.437], [3.512, 5.292, 14.997], [2.061, 7.579, 18.22], [1.024, 3.972, 22.434], [8.894, 7.493, 14.991], [2.456, 0.471, 23.977], [7.265, 3.933, 18.306], [8.861, 5.726, 23.536], [2.14, 3.856, 18.719], [3.264, 2.207, 18.344], [10.155, 3.974, 23.905], [6.246, 5.761, 18.625], [10.152, 0.476, 23.904], [4.9, 3.975, 23.93], [4.912, 1.162, 13.991], [4.857, 2.229, 21.973], [8.314, 1.865, 18.903], [5.9, 0.484, 20.193], [4.553, 9.207, 19.847], [3.778, 4.873, 17.957], [2.139, 2.22, 22.158], [7.298, 7.557, 18.535], [1.024, 7.473, 22.434], [8.86, 9.226, 23.536], [6.97, 0.53, 18.255], [7.383, 5.727, 22.157], [3.438, 3.998, 20.241], [8.862, 4.225, 19.547], [7.714, 7.476, 23.971], [6.269, 3.978, 22.455], [10.11, 9.226, 21.949], [1.503, 7.302, 16.316], [0.423, 0.494, 20.196], [7.904, 0.066, 16.359], [8.14, 9.728, 19.323], [9.247, 9.103, 15.786], [4.068, 7.141, 16.994], [5.358, 2.647, 12.911], [8.698, 3.0, 14.853], [4.432, 5.494, 16.461], [7.084, 2.174, 14.051], [6.109, 4.354, 12.5], [9.12, 8.425, 17.477], [4.778, 8.854, 16.371], [1.125, 5.681, 18.422], [3.653, 3.404, 13.148], [5.708, 9.12, 14.629], [1.945, 0.63, 16.379], [6.544, 7.649, 16.476], [7.58, 6.161, 15.599], [3.402, 9.362, 17.934], [6.025, 4.902, 16.144], [6.457, 0.264, 14.817], [9.578, 2.776, 13.076], [7.96, 3.126, 16.572], [6.781, 10.148, 12.309], [0.495, 9.336, 15.102], [5.861, 9.114, 18.269], [5.468, 0.287, 16.477], [1.257, 1.581, 15.137], [0.91, 9.243, 18.391]]}, "structure_after_r2SCAN": {"cell_angstrom": [10.5, 10.5, 29.0], "elements": "O Si Si Si O O O Si O O O O O O O Si O O Si Si O O Si O O Si O O Si O Si O Si O Si O O O Si O O O O O Si Si O O O Si O O O O Si O O Si O O O O O Si O Si O Si Si Si O O O O Hf O O O Hf Hf O Hf O Hf Hf O O Hf O O O O Hf O O O O Hf Hf O O O Hf O O Hf O O O O Hf O Hf Hf O O Hf Hf Hf O O O O O O O O O Hf O O Hf Hf Hf Hf O O O O Hf O O O O O Nb O Nb Nb Ge O O O Nb O O O O O Nb O O Nb O O O O O O Ge O", "tags": "000101011001010100111011011100010111100000010000100101010111101011000101121212111112222212121112122222221121222112121211212212111121221211222111111111111111111111111111111", "positions_angstrom": [[7.743, 0.365, 5.357], [9.655, 6.299, 7.976], [7.18, 1.645, 6.232], [8.901, 6.711, 11.068], [1.966, 5.513, 5.559], [2.416, 3.272, 9.465], [10.245, 7.582, 7.191], [3.036, 9.603, 9.968], [2.556, 0.6, 10.399], [6.762, 8.245, 5.163], [7.498, 1.3, 7.81], [9.402, 0.192, 11.778], [8.402, 5.485, 7.325], [5.528, 1.525, 11.158], [0.429, 5.288, 7.897], [10.36, 1.452, 12.226], [3.124, 0.401, 6.583], [3.268, 7.054, 7.321], [1.595, 7.901, 14.844], [3.606, 6.787, 10.875], [7.473, 5.982, 11.33], [9.973, 4.476, 5.606], [6.179, 5.746, 12.309], [7.157, 10.202, 9.914], [5.882, 6.712, 7.15], [1.178, 5.925, 12.409], [8.718, 8.21, 11.675], [8.286, 9.751, 13.971], [1.796, 0.036, 7.453], [5.55, 1.588, 6.033], [4.544, 6.226, 7.908], [2.788, 8.205, 10.75], [3.195, 3.532, 8.0], [9.21, 6.736, 9.467], [2.491, 3.854, 14.071], [1.052, 0.959, 13.25], [1.292, 4.537, 13.239], [1.057, 1.199, 8.348], [6.973, 10.341, 8.359], [4.412, 6.795, 5.023], [4.245, 4.676, 7.526], [9.366, 8.758, 5.171], [4.045, 2.17, 8.109], [4.851, 6.615, 11.902], [7.913, 9.271, 5.752], [8.308, 4.665, 5.928], [7.144, 5.593, 5.124], [2.264, 9.379, 8.499], [9.91, 1.53, 15.417], [2.872, 6.86, 5.744], [5.365, 10.351, 8.001], [4.402, 6.416, 9.49], [7.734, 9.245, 7.4], [4.647, 9.663, 10.359], [6.051, 6.814, 5.538], [0.495, 2.07, 10.861], [7.751, 3.126, 5.902], [8.36, 9.612, 12.348], [1.883, 2.867, 15.196], [6.495, 6.144, 13.814], [1.451, 7.182, 13.394], [1.903, 3.441, 6.988], [10.196, 6.033, 11.763], [0.908, 4.65, 6.465], [2.375, 5.824, 11.296], [5.901, -0.042, 10.929], [0.64, 10.018, 6.482], [0.274, 8.526, 5.991], [4.538, 0.976, 7.151], [1.648, 1.834, 9.763], [1.712, 7.989, 5.353], [8.644, 4.542, 14.609], [8.136, 5.537, 17.236], [1.894, 5.329, 21.933], [9.739, 1.959, 19.62], [9.867, 1.833, 21.726], [3.113, -0.013, 19.833], [1.895, 8.829, 21.936], [4.412, 1.832, 19.639], [4.493, 5.276, 19.677], [5.7, 1.96, 18.062], [9.925, 5.369, 19.604], [8.6, 6.865, 19.693], [3.36, 8.828, 23.333], [6.025, 0.085, 22.232], [7.14, 1.836, 21.934], [4.612, 5.334, 21.749], [6.025, 7.083, 22.232], [0.548, 1.939, 18.123], [4.655, 0.082, 23.706], [3.292, 6.965, 19.494], [7.471, 3.585, 23.75], [9.729, 8.71, 19.565], [5.79, 3.513, 20.09], [0.562, 3.585, 20.117], [7.137, 8.834, 21.937], [3.1, 8.533, 14.995], [3.36, 1.827, 23.334], [8.617, 1.833, 23.314], [9.909, 7.083, 23.681], [7.469, 0.086, 23.749], [9.866, 5.332, 21.726], [3.359, 5.328, 23.331], [4.612, 8.833, 21.75], [0.604, 7.108, 20.03], [1.827, 0.166, 18.182], [2.212, 7.077, 23.75], [5.777, 7.183, 20.126], [2.212, 3.578, 23.749], [4.656, 7.079, 23.707], [0.78, 0.078, 22.214], [3.368, 4.984, 14.816], [1.851, 7.2, 18.009], [0.78, 3.578, 22.212], [8.704, 7.234, 14.854], [2.212, 0.078, 23.754], [7.032, 3.558, 18.153], [8.617, 5.332, 23.314], [1.922, 3.478, 18.477], [3.056, 1.834, 18.134], [9.911, 3.58, 23.682], [6.029, 5.389, 18.43], [9.908, 0.083, 23.682], [4.656, 3.582, 23.708], [4.792, 0.815, 13.776], [4.613, 1.835, 21.751], [8.092, 1.461, 18.749], [5.666, 0.099, 19.987], [4.32, 8.823, 19.638], [3.584, 4.488, 17.734], [1.895, 1.827, 21.936], [7.09, 7.203, 18.385], [0.78, 7.079, 22.212], [8.616, 8.832, 23.314], [6.755, 0.148, 18.09], [7.139, 5.333, 21.935], [3.207, 3.621, 20.016], [8.645, 3.824, 19.354], [7.47, 7.083, 23.748], [6.025, 3.584, 22.232], [9.865, 8.833, 21.726], [1.336, 6.942, 16.099], [0.202, 0.101, 19.981], [7.706, -0.313, 16.233], [7.894, 9.309, 19.154], [9.121, 8.808, 15.673], [3.907, 6.787, 16.83], [5.252, 2.398, 12.816], [8.557, 2.696, 14.737], [4.288, 5.153, 16.283], [6.919, 1.937, 13.934], [5.901, 4.128, 12.306], [8.972, 8.077, 17.345], [4.627, 8.491, 16.176], [0.909, 5.297, 18.186], [3.503, 3.05, 13.057], [5.618, 8.756, 14.438], [1.829, 0.301, 16.172], [6.366, 7.301, 16.312], [7.455, 5.836, 15.47], [3.203, 8.987, 17.732], [5.884, 4.556, 15.971], [6.303, -0.083, 14.629], [9.432, 2.522, 12.965], [7.805, 2.791, 16.443], [6.706, 9.948, 12.254], [0.364, 9.015, 14.933], [5.641, 8.752, 18.073], [5.262, -0.073, 16.263], [1.098, 1.285, 14.993], [0.721, 8.876, 18.165]]}, "run_times": ["melt and quench of 2 cells with the learned potential PET-MAD, 64 runs (171 atoms): 3,231 to 6,951 s each on 4 vCPUs (AMD EPYC).", "r²SCAN relaxation, 127 runs (171 atoms): 97 to 907 s each on 16 vCPUs (AMD EPYC, Intel Xeon).", "HSE06 single point, 4 runs (171 atoms): 388 to 1,281 s each on 16 vCPUs (AMD EPYC, Intel Xeon)."]}